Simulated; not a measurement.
{"formula": "Ca2PdSn8", "space_group": "P4/mmm", "property": "electric field gradients and quadrupole couplings", "method": {"name": "r²SCAN", "program": "dft", "known_error": "In our tests on 74 crystals, 83 quadrupole couplings of various elements lay typically 10% from the measured ones, and within 25% four times in five, though small ones can be far off."}, "notes": ["The gradients are for atoms at rest. Vzz is the tensor's principal value of largest size. A coupling is the size of eQVzz/h, for the isotope's tabulated quadrupole moment Q (Stone, IAEA, INDC(NDS)-0833, 2021). A site's number counts its element's sites in the structure's order.", "Spin–orbit coupling is left out, which can move the gradients at and beside Sn. In our tests it moved some heavy elements' by next to nothing, and Bi's in Bi₂Se₃ by over half.", "The remaining notes are on the crystal's structure and ground state.", "r²SCAN puts grey tin, the reference for Sn, about 0.1 eV per atom too far below white tin, the metal (against the real difference in Mehl et al., arXiv:2010.07168). So a metal's formation energy can be about 0.1 eV too high for each Sn atom, as our fit to measured intermetallics also finds, with a wide scatter. That changes its energy above the hull only where elemental Sn is a competing phase."], "caution": "Some of these results are doubtful; see the notes after them.", "values": {"sites": {"Ca": {"Vzz_1e21_V_per_m2": 0.27, "asymmetry": 0.0, "Vzz_axis": "along c", "isotope": "43Ca", "quadrupole_coupling_size_MHz": 0.264, "highest_NQR_line_MHz": 0.057}, "Pd": {"Vzz_1e21_V_per_m2": null}, "Sn1": {"Vzz_1e21_V_per_m2": 13.1, "asymmetry": 0.2}, "Sn2": {"Vzz_1e21_V_per_m2": 13.6, "asymmetry": 0.0}, "Sn3": {"Vzz_1e21_V_per_m2": 11.1, "asymmetry": 0.08}}}, "structure": {"cell": {"a": 4.757, "c": 12.482}, "sites": [["Ca", "2g", 0, 0, 0.3123], ["Pd", "1a", 0, 0, 0], ["Sn", "2e", 0, 0.5, 0.5], ["Sn", "2h", 0.5, 0.5, 0.3093], ["Sn", "4i", 0, 0.5, 0.124]], "relaxed_in": "r²SCAN", "starting_structure": "a calculated one from the Alexandria database"}, "ground_state": {"method": "r²SCAN", "program": "dft", "energy_above_hull_meV_per_atom": 87, "magnetic_order": "none"}, "notes_on_the_results": {"notes": ["In 10²¹ V/m², Vzz comes out as +0.66 (asymmetry 0.00) at Pd. That isn't given as a value, since it changes much with the k-points.", "At Ca, a coarser mesh of k-points changes the gradient by 19%.", "At Sn1, Sn2 and Sn3, a coarser mesh of k-points may change the gradient by up to a quarter, or by 0.04 × 10²¹ V/m² where it is small."]}, "run_times": {"this_property": ["r²SCAN single point with electric field gradients (11 atoms, 726 k-points): 11 s on 16 vCPUs (AMD EPYC).", "r²SCAN single point with electric field gradients (11 atoms, 324 k-points): 20 s on 4 vCPUs (AMD EPYC).", "Together these used 4.3 vCPU-minutes."]}}